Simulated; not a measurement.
{"formula": "Ca4Mg4Fe3H22", "space_group": "P-43m", "property": "Seebeck coefficient against doping and temperature", "of": {"carriers": "electrons"}, "method": {"name": "Boltzmann equation at a constant relaxation time, on r²SCAN's bands with spin–orbit coupling", "program": "The DFT code and BoltzTraP2 26.3.1", "known_error": "In our only tests with gaps over 1 eV in r²SCAN, on three oxides and TiCoSb, whose gaps reach 2.2 eV, it fell short of all 14 measured coefficients, typically by a third."}, "notes": ["BoltzTraP2 interpolated the bands from 33 k-points that symmetry leaves distinct, and misses further points near the edges by about 1 meV.", "Each mass is that of one parabolic band with as many electrons and the same conductivity or Seebeck coefficient.", "While one sign of carrier conducts, the coefficient depends on how the relaxation time changes with energy, and not on its length. The second set of values has scattering in proportion to the density of states, which in doped crystals missed measurements by more, nearly always falling short, and sometimes had the wrong sign.", "Doping only moves the Fermi level in the static crystal's bands, which is crude at 10²¹ per cm³. Phonon drag and polarons are left out, and whether the crystal can be so doped or so heated isn't calculated.", "The remaining notes are on the crystal's structure and ground state.", "The gap in r²SCAN is typically 20 to 30% too narrow, by our tests."], "structure": {"cell": {"a": 6.635}, "sites": [["Ca", "4e", 0.2075, 0.2075, 0.2075], ["Mg", "4e", 0.711, 0.711, 0.711], ["Fe", "3c", 0, 0.5, 0.5], ["H", "4e", 0.8712, 0.8712, 0.8712], ["H", "6g", 0.2363, 0.5, 0.5], ["H", "12h", 0.263, 0.5, 0]], "relaxed_in": "r²SCAN", "starting_structure": "a calculated one from the Materials Project"}, "values": {"net_doping_per_cm3": [1e+18, 1e+19, 1e+20, 1e+21], "seebeck_coefficient_microvolt_per_K": {"300 K": [-485, -290, -119, -57], "600 K": [-593, -396, -214, -106], "900 K": [-675, -478, -289, -145]}, "seebeck_coefficient_with_scattering_by_density_of_states_microvolt_per_K": {"300 K": [-434, -242, -81, -12], "600 K": [-520, -323, -136, -25], "900 K": [-577, -379, -188, -54]}, "conductivity_over_relaxation_time_1e18_per_ohm_m_s": {"300 K": [0.03, 0.3, 2.9, 25], "600 K": [0.029, 0.28, 2.8, 24], "900 K": [0.026, 0.26, 2.6, 23]}, "fermi_level_above_the_conduction_band_bottom_eV": {"300 K": [-0.08, -0.02, 0.08, 0.28], "600 K": [-0.22, -0.1, 0.04, 0.27], "900 K": [-0.39, -0.21, -0.02, 0.24]}, "conductivity_mass_in_electron_masses": {"300 K": [0.94, 0.95, 0.96, 1.1], "600 K": [0.99, 0.99, 1.0, 1.2], "900 K": [1.1, 1.1, 1.1, 1.2]}, "seebeck_mass_in_electron_masses": {"300 K": [0.94, 0.94, 0.96, 1.9], "600 K": [1.1, 1.1, 1.2, 1.9], "900 K": [1.4, 1.4, 1.4, 1.9]}, "highest_power_factor_over_relaxation_time_1e10_W_per_m_K2_s": {"300 K": 8.0, "600 K": 27, "900 K": 49}, "doping_at_that_power_factor_per_cm3": {"300 K": 1e+21, "600 K": 1e+21, "900 K": 1e+21}, "seebeck_coefficient_at_that_power_factor_microvolt_per_K": {"300 K": -57, "600 K": -106, "900 K": -145}, "with_a_coefficient_of_at_least_100_microvolt_per_K": {"highest_power_factor_over_relaxation_time_1e10_W_per_m_K2_s": {"300 K": 4.1}, "doping_at_that_power_factor_per_cm3": {"300 K": 1e+20}, "seebeck_coefficient_at_that_power_factor_microvolt_per_K": {"300 K": -121}}, "gap_of_these_bands_eV": 1.98}, "ground_state": {"method": "r²SCAN", "program": "dft", "energy_above_hull_meV_per_atom": 0, "magnetic_order": "none"}, "notes_on_the_results": {"notes": ["The bands have a gap of 1.98 eV, against a gap of 2.00 eV without spin–orbit coupling.", "Within 0.3 eV of their bottom, the conduction bands have minima at Γ (one valley) and at Γ (one valley, shared by 2 bands, 0.20 eV higher).", "The highest power factor is sought among the dopings of 10¹⁷ to 10²¹ per cm³ that give the coefficient the carriers' own sign, and leave the Fermi level within 0.5 eV of the gap. At 300, 600 and 900 K it is still rising at one of those limits. At 300 K its coefficient is under 100 μV/K in size, so the carriers' own conduction of heat would leave a poor thermoelectric."]}, "run_times": {"this_property": ["r²SCAN+SOC single point with band energies, 2 runs (33 atoms, 32 k-points): 15 s (bands at 14 k-points) and 31 s (bands at 43 k-points) on 16 vCPUs (AMD EPYC).", "BoltzTraP2, band interpolation and Boltzmann transport (33 atoms, 26 bands, 33 irreducible k-points): 7 s on 4 vCPUs (AMD EPYC).", "BoltzTraP2, band interpolation and search for valleys (33 atoms, 26 bands, 33 irreducible k-points): 4 s on 4 vCPUs (AMD EPYC).", "Together these used 13 vCPU-minutes."]}}